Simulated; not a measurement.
{"formula": "Ni3VSeS3", "space_group": "R3m", "property": "relaxed structure and formation energy", "method": {"name": "r²SCAN", "program": "dft", "known_error": "On magnetic metals in our tests, it missed measured formation enthalpies by 0.08 eV per atom and volumes by 2% on average. Its competing phases and elements may have used one too. Put on one zero, their energies agreed within 0.13 meV per atom in nine of ten, but about one magnetic run in fifty ended in another state."}, "notes": ["A learned potential took the relaxation's first steps, and DFT finished it. No distortion of lower symmetry was looked for, except any that an order of spins or orbitals brings, so the crystal may be unstable against one.", "The hull is built from a list of measured and predicted phases of these elements, in the same method. Most of those were relaxed by a learned potential and then loosely by DFT, which in a few left the potential's cell as it was.", "In our tests the cohesive energies of 22 transition metals missed by 0.4 eV per atom on average, and a compound carries its elements' errors in proportion.", "The states at the Fermi level are averaged over about 0.1 eV.", "The formation energy is relative to ferromagnetic fcc Ni, bcc V, trigonal Se and orthorhombic S₈.", "Our list of phases has no other structure of this formula, so none was compared.", "Without a U, r²SCAN can turn an insulating sulfide or selenide with moments into a metal, as r²SCAN did GaV₄S₈ in our tests, though most such metals had no gap in HSE06 either.", "r²SCAN can give a metal moments that are too large, or that the real one lacks, and can choose the wrong order."], "values": {"formation_energy_eV_per_atom": -0.667, "energy_above_hull_meV_per_atom": 12, "cohesive_energy_eV_per_atom": 4.42, "band_gap_eV": 0.0, "states_at_fermi_level_per_eV_per_atom": 0.32, "unenhanced_sommerfeld_coefficient_mJ_per_K2_per_mol_of_atoms": 0.75, "density_g_per_cm3": 4.52, "volume_Å3_per_atom": 18.46, "magnetic_order": "ferromagnetic", "kind_of_order_is_decided_in_this_method": true, "net_moment_μB_per_formula_unit": 2.95, "dimensions_of_bonding": 3, "is_polar": true, "nearest_neighbours_Å": {"V–S": 2.2, "Ni–S": 2.23, "V–Se": 2.33}, "neighbours": {"Ni": "3 S (1 at 2.23 and 2 at 2.24 Å), 1 Se at 2.38 Å and 2 V at 2.62 and 2.66 Å [NiS₃Se tetrahedron, angles 106 to 113°]", "V": "3 S at 2.20 Å, 1 Se at 2.33 Å and 6 Ni (3 at 2.62 and 3 at 2.66 Å) [VS₃Se tetrahedron]", "Se": "1 V at 2.33 Å and 3 Ni at 2.38 Å", "S": "1 V at 2.20 Å and 3 Ni (1 at 2.23 and 2 at 2.24 Å)"}, "shortest_distances_of_other_pairs_Å": {"Ni–Ni": 3.67}, "lowest_mixture_of_other_formulas": [{"formula": "Ni3S2", "space_group": "R32", "share_of_atoms": 0.365, "formation_energy_eV_per_atom": -0.432, "structure_is_from": "the Materials Project"}, {"formula": "V3S4", "space_group": "C2/m", "share_of_atoms": 0.292, "formation_energy_eV_per_atom": -1.304, "structure_is_from": "the Materials Project"}, {"formula": "Ni3Se4", "space_group": "Fd-3m", "share_of_atoms": 0.219, "formation_energy_eV_per_atom": -0.368, "structure_is_from": "the Materials Project"}, {"formula": "NiS", "space_group": "P6_3/mmc", "share_of_atoms": 0.125, "formation_energy_eV_per_atom": -0.486}], "energy_above_that_mixture_meV_per_atom": 12}, "structure": {"cell": {"a": 7.516, "c": 9.056}, "sites": [["Ni", "9b", 0.1628, 0.8372, 0], ["V", "3a", 0, 0, 0.1708], ["Se", "3a", 0, 0, 0.4281], ["S", "9b", 0.1748, 0.8252, 0.7542]], "relaxed_in": "r²SCAN", "before_relaxation": {"source": "a calculated one from the Open Quantum Materials Database", "space_group": "R3m", "cell": {"a": 7.468, "c": 9.123}, "sites": [["Ni", "9b", 0.1616, 0.8384, 0], ["V", "3a", 0, 0, 0.1741], ["Se", "3a", 0, 0, 0.4304], ["S", "9b", 0.1731, 0.8269, 0.756]]}}, "notes_on_the_results": {"notes": ["Through its 1 Se and 3 S, Ni shares edges with 2 V, and corners with 8 Ni (Ni–S/Se–Ni 108 to 113°). Through its 1 Se and 3 S, V shares edges with 6 Ni.", "The relaxed crystal is itself among the listed phases, one from OQMD."]}, "run_times": {"relaxation_and_ground_state": ["The learned potential PET-OMat, first guess at the structure, which DFT may not use (8 atoms): 7 s on 4 vCPUs (AMD EPYC).", "r²SCAN single point, 5 runs (8 atoms): from 12 s (54 k-points, spin-polarised) to 23 s (500 k-points, spin-polarised, light settings) on 4 vCPUs (AMD EPYC), summing to 90 s.", "r²SCAN single point, 11 runs (spin-polarised): from 16 s (16 atoms, 6×6×6 k-mesh, light settings) to 59 s (16 atoms, 432 k-points) on 16 vCPUs (AMD EPYC), summing to 5.0 min.", "r²SCAN relaxation, 2 runs (spin-polarised, 6 steps): 18 s (8 atoms, 250 k-points) and 74 s (16 atoms, 128 k-points) on 16 vCPUs (AMD EPYC).", "r²SCAN single point, 2 runs (spin-polarised, light settings): 94 s (16 atoms, 216 k-points) and 3.5 min (8 atoms, 500 k-points) on 16 vCPUs (AMD EPYC).", "r²SCAN single point with band energies, 3 runs (8 atoms, 864 k-points, spin-polarised): from 17 s (bands at 11 k-points) to 31 s (bands at 182 k-points) on 16 vCPUs (AMD EPYC), summing to 70 s.", "Together these used 3.5 vCPU-hours."]}}